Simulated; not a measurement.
{"formula": "YCo(CN)6", "space_group": "P6_3/mmc", "property": "surface energy and band edges", "of": {"face": "(1 0 -1 0)", "termination": "2 N, with Y at 0.31 Å beneath it as cut"}, "method": {"name": "r²SCAN on a slab, with HSE06 for the band edges that are marked so", "program": "dft", "known_error": "In our tests on ten faces, ionisation energies were on average 0.4 eV off in HSE06 and 0.8 in r²SCAN, and up to 1.1 and 1.7 too low (MgO), and seven faces' affinities 0.3 and 0.4 eV off on average, and up to 0.9 and 1.2; the surface energy is untested."}, "notes": ["The band edges are the crystal's own, and leave out the face's states in the gap.", "The cut breaks 4.2 Y–N (2.35 Å) bonds per nm², for the two new faces together.", "The slab is bare and stoichiometric. A learned potential (PET-OMat) chose its cut and starting positions, from which r²SCAN relaxed it, with its middle held. A reconstruction may have been missed.", "The remaining notes are on the crystal's structure and ground state.", "The gap in r²SCAN is typically 20 to 30% too narrow, by our tests.", "r²SCAN puts the magnetic metals Cr, Fe and Co too low in energy beside many of their compounds, so this crystal's energy above the hull may be too high."], "caution": "Some of these results are doubtful; see the notes after them.", "values": {"surface_energy_J_per_m2": 0.67, "ionisation_energy_eV": 7.81, "electron_affinity_eV": 3.09, "ionisation_energy_hse06_eV": 8.9, "electron_affinity_hse06_eV": 2.81, "gap_at_face_eV": 3.3, "filled_surface_states_above_valence_top_eV": 0.52, "empty_surface_states_below_conduction_bottom_eV": 0.9, "tensile_surface_stress_averaged_over_directions_N_per_m": 0.0, "outer_atoms_move_out_from_slab_middle_A": {"N": 0.26}}, "structure": {"cell": {"a": 7.413, "c": 13.001}, "sites": [["Y", "2c", "1/3", "2/3", 0.25], ["Co", "2a", 0, 0, 0], ["C", "12k", 0.1183, 0.2366, 0.0833], ["N", "12k", 0.191, 0.382, 0.136]], "relaxed_in": "r²SCAN", "starting_structure": "a calculated one from the Materials Cloud three-dimensional crystals database, as copied in the data set Massive Atomic Diversity", "slab": {"atoms": 84, "thickness_A": 19.3, "surface_cell": {"a": 7.41, "b": 13.0, "gamma": 90.0}}}, "ground_state": {"method": "r²SCAN", "program": "dft", "energy_above_hull_meV_per_atom": 235, "magnetic_order": "none"}, "notes_on_the_results": {"notes": ["The band edges in HSE06 rest on its gap for the crystal, of 6.09 eV. If this gap lies between the filled and the empty d levels of Co, HSE06 may overstate it, since in pyrite it sets such levels over 1 eV farther apart than GW does (Zhang and Jiang, 2021, Front. Chem. 9, 747972)."]}, "run_times": {"this_property": ["The learned potential PET-OMat, first guess at the structure, which DFT may not use (28 atoms): 8 s on 4 vCPUs (Intel Xeon).", "The learned potential PET-OMat, screening and relaxations of candidate slabs, 4 runs: from 3.8 min (at most 128 atoms, 1 face) to 13 min (at most 128 atoms, 11 faces) on 16 vCPUs (AMD EPYC), summing to 28 min.", "r²SCAN relaxation in a fixed cell, 2 runs (84 atoms, cell with vacuum): 6 s (4 k-points, 8 steps) and 6 s (9 k-points, 7 steps) on one H100 GPU.", "r²SCAN relaxation in a fixed cell, 4 runs (cell with vacuum): from 41 s (84 atoms, 6 k-points, 7 steps) to 2.4 min (112 atoms, 6 k-points, 8 steps) on 16 vCPUs (AMD EPYC), summing to 6.1 min.", "r²SCAN relaxation in a fixed cell (56 atoms, 6 k-points, cell with vacuum, 6 steps): 56 s on 4 vCPUs (Intel Xeon 6975P-C).", "r²SCAN single point (84 atoms, 25 k-points, cell with vacuum): 5 s on one H100 GPU.", "r²SCAN single point, 4 runs: from 15 s (28 atoms, 24 k-points) to 1.8 min (28 atoms, 450 k-points) on 4 vCPUs, summing to 3.8 min.", "r²SCAN single point, 7 runs: from 19 s (56 atoms, 36 k-points) to 2.1 min (112 atoms, 12 k-points, cell with vacuum) on 16 vCPUs, summing to 6.7 min.", "r²SCAN single point with band energies, 3 runs (cell with vacuum): from 56 s (84 atoms, 6 k-points, bands at 14 k-points) to 3.8 min (112 atoms, 12 k-points, bands at 17 k-points) on 16 vCPUs (AMD EPYC), summing to 8.2 min.", "r²SCAN single point with band energies (28 atoms, 18 k-points, bands at 1 k-point): 14 s on 4 vCPUs (AMD EPYC).", "HSE06 single point with band energies (28 atoms, 18 k-points, bands at 1 k-point): 17 s on 16 vCPUs (AMD EPYC 9R45).", "HSE06 single point, 3 runs (cell with vacuum): from 39 s (56 atoms, 2 k-points) to 8.4 min (84 atoms, 4 k-points) on 16 vCPUs (AMD EPYC), summing to 12 min.", "Together these used 17 vCPU-hours and 16 s of an H100.", "These runs were for 3 cuts of its faces together."]}}